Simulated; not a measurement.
{"formula": "Tl6SnCl8", "space_group": "R-3", "property": "spin–orbit splittings at the band edges", "method": {"name": "r²SCAN with spin–orbit coupling", "program": "dft", "known_error": "In our tests on 11 semiconductors with no atom heavier than tellurium, r²SCAN's split-off energies were typically 5% under the measured ones (in Carrier and Wei, arXiv:cond-mat/0403409), while its gaps are usually too narrow, and its spin splittings have had only one test against measurement (Sakano et al., arXiv:1205.3005)."}, "notes": ["The bands, and so the gap, were made self-consistent with spin–orbit coupling, with no atom moved.", "The crystal has an inversion, which with time reversal keeps every level twofold, so no band's spins are split.", "Coordinates of k are in the reciprocal axes of the conventional cell.", "The remaining notes are on the crystal's structure and ground state.", "Without spin–orbit coupling, the gap in r²SCAN+rVV10 of a halide of Tl or Pb is typically about 10% too narrow.", "With spin–orbit coupling a gap in r²SCAN+rVV10 is usually too narrow, so it needn't be nearer the real one than the gap without."], "structure": {"cell": {"a": 9.321, "c": 18.527}, "sites": [["Tl", "18f", 0.0138, 0.4038, 0.9195], ["Sn", "3a", 0, 0, 0], ["Cl", "6c", 0, 0, 0.3299], ["Cl", "18f", 0.0012, 0.2506, 0.0855]], "relaxed_in": "r²SCAN+rVV10", "starting_structure": "a calculated one from the Alexandria database"}, "values": {"r²SCAN_gap_without_the_coupling_eV": 3.1, "r²SCAN_gap_with_the_coupling_eV": 2.84, "valence_top_at": "zone-boundary point k = (0.5, 0, 0.5)", "conduction_bottom_at": "near k = (0.58, −0.29, 0.81)", "valence_spin_splitting_meV": 0, "valence_spin_splitting_coefficient_α_eV_Å": 0, "conduction_spin_splitting_meV": 0, "conduction_spin_splitting_coefficient_α_eV_Å": 0}, "ground_state": {"method": "r²SCAN+rVV10", "program": "dft", "energy_above_hull_meV_per_atom": 41, "magnetic_order": "none"}, "notes_on_the_results": {"notes": ["Without the coupling, neither edge is a threefold level that lies clear of the other bands, so no split-off energy is given."]}, "run_times": {"this_property": ["r²SCAN single point, 2 runs (15 atoms): 9 s (3×3×3 k-mesh) and 19 s (80 k-points) on 4 vCPUs (Intel Xeon).", "r²SCAN single point with band energies, 3 runs (15 atoms, 3×3×3 k-mesh): from 8 s (bands at 30 k-points) to 15 s (bands at 52 k-points) on 16 vCPUs, summing to 33 s.", "r²SCAN+SOC single point with band energies (15 atoms, 3×3×3 k-mesh, with a search for the band edges over many further k-points): 33 s on 16 vCPUs (Intel Xeon).", "Together these used 19 vCPU-minutes."]}}